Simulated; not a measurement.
{"material": "amorphous SiO₂/largely crystalline HfO₂ with an oxide layer of 75% Sr and 25% Ga", "family": "dipole layers between amorphous silica and largely crystalline hafnia", "design": {"dopant": "Sr", "codopant": "Ga", "share": 25}, "added_cations_1e14_per_cm2": {"Ga": 1.81, "Sr": 5.44}, "method": "Learned potentials made this structure. NEP89 quenched the two films, and PET-MAD relaxed them, and then, with every mass set to 25 u, melted the middle of the stack at 5000 K, held it at 3200 K for 4.5 ps, cooled it to 1400 K in 9 ps and then to 100 K, and relaxed it. r²SCAN at 500 eV (PAW, Γ point, dipole correction) then relaxed it for up to 12 steps, towards 0.12 eV/Å. Atoms tagged 0 stayed where the potentials put them, and those tagged 2 moved as one body. The undoped stacks' and crystalline oxides' values were calculated beforehand in the DFT code, with the same PAW files. A threshold shift is the vacuum step of a blank, which is the same stack with a layer of HfO₂, less this stack's.", "check_against_measurements": "This method missed its check: for six elements, differences between mean shifts were 0.32 V off, where 0.25 was allowed and predicting no change gives 0.44. That supports a large change's direction, and not its size. The other quantities are unchecked. No measured shift was compared for Ga. Measured with Sr alone, in other stacks: the most negative of five caps of unknown dose (Kirsch et al., Applied Physics Letters, 2008), whose shifts were 0.25 to 0.6 V in size (Sivasubramani et al., VLSI Symposium 2007).", "limits": "There is no silicon channel, gate metal or fixed charge, and the layer was put at the interface by hand. The potentials have no explicit long-range electrostatics. PET-MAD's energies favour large dipoles more than r²SCAN's do, so it probably exaggerates differences between layers. The slab's free faces can set its gap. The melt's height is fixed by an assumed volume for each oxide, which the added thickness mostly repeats.", "note": "This is one small glass. Its step scatters from glass to glass by 0.6 to 1.2 V, depending on the layer, so only the mean of many is a prediction. A state's shares are as the DFT code divides it among the atoms, and another division would give other shares.", "zero_of_the_shifts": "The blank only adds HfO₂ to HfO₂, which should shift nothing, yet its vacuum step lies 0.26 ± 0.05 V from that of the stack with no layer, for an unknown cause. So the zero of these shifts is unsure by about that much, and those from the blank were mostly more negative than the measured ones.", "threshold_shift_of_all_cells_V": {"mean": -0.777, "standard_error": 0.074, "cells": 128, "mean_from_the_stack_with_no_layer": -0.512}, "r2SCAN": {"vacuum_step_hafnia_less_silica_eV": -1.512, "slab_gap_eV": 2.826, "highest_filled_state_shares": {"O": 0.94, "Si": 0.05, "Hf": 0.0, "Sr": 0.01, "Ga": 0.0}, "lowest_empty_state_shares": {"O": 0.45, "Si": 0.01, "Hf": 0.11, "Sr": 0.03, "Ga": 0.4}, "threshold_shift_V": -0.073, "largest_force_left_eV_per_angstrom": 0.115, "dopants": {"Ga": {"effective_coordination_number": 4.2, "oxygen_bond_angstrom": 1.882, "share_of_its_oxygens_on_Si": 0.22, "share_of_its_oxygens_on_Hf": 0.78}, "Sr": {"effective_coordination_number": 5.76, "oxygen_bond_angstrom": 2.551, "share_of_its_oxygens_on_Si": 0.78, "share_of_its_oxygens_on_Hf": 0.26}}, "Si_O_Si_bridges": 43, "oxygens_on_one_Si": 11, "O_O_bonds": 0}, "structure_from_the_learned_potentials": {"cell_angstrom": [10.5, 10.5, 29.0], "elements": "O O Si O O O O Si O O O Si O O O Si O Si Si O O O O O O O Si O Si Si O O O Si O O Si O Si O Si O O O O Si O O Si O Si O O O O Si O O Si O O Si Si O O Si Si O Si Si O O O Hf O Hf O Hf Hf Hf Hf Hf O O O O O Hf O O O O O O O Hf O Hf O Hf O Hf O O Hf O Hf O Hf O O O Hf O O O O Hf O O O O O Hf O Hf Hf O O O Hf O Hf O O O O Hf O Hf O O O O O Sr O O Sr O Sr O Sr Ga O Sr O Sr O O Ga", "tags": "01110110011110011111010011011001010100000110011000001100011110110000110111122212122222121112121122212221112212111122212212121121121111112222212111111111111111111", "positions_angstrom": [[8.967, 6.445, 8.331], [10.041, 7.012, 11.899], [6.031, 1.618, 15.459], [4.889, 6.702, 9.975], [9.405, 0.626, 8.218], [9.146, 5.018, 10.488], [2.58, 5.958, 11.212], [9.169, 3.607, 6.462], [5.308, 5.463, 5.504], [7.508, 9.057, 13.0], [7.633, 6.118, 12.611], [7.716, 4.992, 13.824], [4.191, 7.842, 12.254], [7.286, 8.563, 8.095], [1.901, 3.538, 7.744], [0.777, 0.034, 12.094], [8.324, 10.321, 10.638], [2.08, 4.335, 9.132], [9.581, 10.333, 9.615], [2.792, 9.452, 9.751], [4.008, 9.13, 7.584], [3.703, 4.582, 9.151], [6.119, 5.39, 7.936], [0.86, 5.498, 9.005], [3.868, 9.752, 14.05], [8.089, 1.223, 12.795], [3.455, 10.267, 8.58], [5.688, 1.997, 13.876], [3.595, 9.392, 12.526], [6.698, 5.622, 6.384], [3.082, 10.198, 5.422], [0.382, 0.227, 10.49], [2.336, 0.606, 7.756], [8.676, 6.388, 11.398], [7.866, 4.524, 6.037], [9.921, 9.852, 12.737], [9.377, 0.523, 6.591], [7.292, 7.122, 6.029], [1.704, 3.716, 6.142], [3.676, 7.601, 5.289], [1.979, 0.696, 6.161], [1.94, 9.381, 12.269], [4.542, 4.958, 12.021], [3.804, 6.419, 7.468], [4.608, 0.813, 9.102], [3.049, 4.094, 11.736], [4.354, 0.028, 11.649], [8.884, 2.026, 6.138], [8.414, 7.812, 9.006], [9.402, 3.874, 8.048], [4.685, 5.792, 8.66], [0.396, 0.261, 6.013], [1.766, 3.689, 10.574], [4.572, 1.462, 16.17], [2.661, 4.949, 5.579], [9.754, 5.168, 8.952], [0.123, 4.007, 5.78], [1.093, 1.398, 12.795], [8.348, 10.177, 12.293], [2.254, 4.012, 13.154], [7.821, 7.366, 10.416], [7.172, 8.71, 6.461], [6.777, 2.185, 12.658], [3.746, 2.549, 11.379], [8.358, 9.813, 6.092], [4.127, 9.036, 5.968], [3.829, 6.07, 5.886], [2.122, 2.226, 5.585], [4.124, 6.431, 11.413], [4.656, 1.338, 10.735], [5.762, 9.239, 5.795], [9.745, 8.753, 9.148], [1.004, 2.763, 15.93], [7.47, 2.801, 18.243], [9.22, 4.043, 18.106], [3.975, 9.292, 22.177], [0.473, 5.411, 23.657], [2.222, 1.455, 23.28], [3.838, 8.017, 18.104], [7.47, 4.048, 22.187], [5.666, 5.406, 19.623], [2.223, 6.708, 23.285], [9.213, 5.458, 21.705], [7.475, 7.856, 23.711], [9.21, 0.207, 21.694], [0.472, 7.854, 23.707], [5.422, 1.923, 18.728], [0.472, 4.045, 22.182], [7.63, 9.366, 20.098], [0.455, 9.479, 20.028], [0.378, 1.511, 19.496], [5.725, 8.178, 21.896], [9.557, 7.123, 18.59], [2.222, 5.457, 21.701], [0.45, 4.659, 20.052], [0.568, 8.141, 17.64], [7.47, 2.603, 23.709], [7.472, 9.294, 22.177], [9.219, 2.932, 21.893], [9.086, 5.434, 19.537], [9.222, 8.178, 21.893], [0.471, 9.293, 22.178], [7.467, 0.161, 23.651], [6.961, 0.292, 15.312], [7.71, 8.334, 18.194], [6.89, 2.696, 16.293], [9.218, 1.457, 23.279], [5.721, 2.931, 21.895], [2.05, 0.163, 19.514], [5.724, 5.46, 21.703], [4.506, 6.931, 16.546], [7.916, 8.472, 16.219], [0.513, 2.758, 17.766], [9.14, 1.603, 17.493], [3.974, 0.158, 23.65], [2.224, 2.928, 21.89], [0.473, 2.601, 23.702], [9.214, 0.352, 19.471], [5.72, 0.208, 21.691], [3.973, 7.852, 23.707], [7.405, 4.222, 20.015], [2.223, 8.178, 21.893], [7.188, 6.592, 19.097], [5.724, 6.707, 23.29], [4.124, 6.707, 19.59], [3.974, 2.849, 17.599], [5.72, 1.454, 23.28], [9.606, 9.62, 17.75], [3.969, 4.149, 20.016], [0.464, 0.16, 23.65], [5.91, 0.13, 19.515], [2.491, 1.635, 18.184], [2.326, 5.333, 19.567], [5.642, 8.822, 18.316], [1.959, 6.87, 18.379], [3.932, 4.059, 15.902], [7.469, 5.411, 23.667], [9.221, 6.708, 23.289], [3.969, 2.6, 23.709], [3.973, 4.044, 22.184], [2.22, 0.205, 21.697], [2.133, 4.145, 17.969], [3.972, 5.41, 23.659], [2.262, 9.363, 17.887], [6.604, 5.516, 14.904], [1.322, 7.79, 10.302], [7.315, 0.007, 18.034], [3.939, 9.84, 19.958], [2.994, 1.806, 14.225], [7.442, 3.631, 12.948], [1.732, 5.097, 15.446], [6.157, 1.871, 11.19], [10.392, 3.466, 12.523], [8.327, 0.021, 16.516], [0.634, 7.423, 15.89], [5.874, 8.518, 14.664], [9.256, 5.003, 14.283], [9.435, 7.688, 14.186], [5.697, 4.428, 17.846], [7.68, 1.594, 19.876], [5.286, 5.258, 16.145]]}, "structure_after_r2SCAN": {"cell_angstrom": [10.5, 10.5, 29.0], "elements": "O O Si O O O O Si O O O Si O O O Si O Si Si O O O O O O O Si O Si Si O O O Si O O Si O Si O Si O O O O Si O O Si O Si O O O O Si O O Si O O Si Si O O Si Si O Si Si O O O Hf O Hf O Hf Hf Hf Hf Hf O O O O O Hf O O O O O O O Hf O Hf O Hf O Hf O O Hf O Hf O Hf O O O Hf O O O O Hf O O O O O Hf O Hf Hf O O O Hf O Hf O O O O Hf O Hf O O O O O Sr O O Sr O Sr O Sr Ga O Sr O Sr O O Ga", "tags": "01110110011110011111010011011001010100000110011000001100011110110000110111122212122222121112121122212221112212111122212212121121121111112222212111111111111111111", "positions_angstrom": [[8.967, 6.445, 8.331], [10.12, 7.012, 11.75], [6.316, 1.34, 15.314], [4.91, 6.702, 9.96], [9.405, 0.626, 8.218], [9.156, 4.978, 10.472], [2.639, 5.918, 11.202], [9.169, 3.607, 6.462], [5.308, 5.463, 5.504], [7.668, 8.914, 12.903], [7.766, 6.063, 12.6], [7.913, 4.853, 13.712], [4.311, 7.768, 12.252], [7.286, 8.563, 8.095], [1.901, 3.538, 7.744], [0.919, -0.065, 12.034], [8.413, 10.235, 10.601], [2.087, 4.332, 9.126], [9.653, 10.284, 9.571], [2.815, 9.444, 9.75], [4.008, 9.13, 7.584], [3.711, 4.576, 9.139], [6.119, 5.39, 7.936], [0.86, 5.498, 9.005], [4.035, 9.638, 14.031], [8.258, 1.133, 12.703], [3.455, 10.267, 8.58], [5.905, 1.817, 13.782], [3.706, 9.31, 12.517], [6.698, 5.622, 6.384], [3.082, 10.198, 5.422], [0.465, 0.147, 10.443], [2.336, 0.606, 7.756], [8.735, 6.368, 11.345], [7.866, 4.524, 6.037], [10.064, 9.778, 12.701], [9.377, 0.523, 6.591], [7.292, 7.122, 6.029], [1.704, 3.716, 6.142], [3.676, 7.601, 5.289], [1.979, 0.696, 6.161], [2.054, 9.26, 12.253], [4.618, 4.912, 11.986], [3.804, 6.419, 7.468], [4.608, 0.813, 9.102], [3.135, 4.036, 11.697], [4.414, -0.008, 11.646], [8.884, 2.026, 6.138], [8.414, 7.812, 9.006], [9.402, 3.874, 8.048], [4.685, 5.792, 8.66], [0.396, 0.261, 6.013], [1.822, 3.646, 10.555], [4.887, 1.155, 16.06], [2.661, 4.949, 5.579], [9.754, 5.168, 8.952], [0.123, 4.007, 5.78], [1.293, 1.289, 12.718], [8.492, 10.066, 12.247], [2.361, 3.912, 13.113], [7.828, 7.346, 10.41], [7.172, 8.71, 6.461], [6.94, 2.077, 12.545], [3.847, 2.521, 11.331], [8.358, 9.813, 6.092], [4.127, 9.036, 5.968], [3.829, 6.07, 5.886], [2.122, 2.226, 5.585], [4.184, 6.379, 11.399], [4.726, 1.289, 10.712], [5.762, 9.239, 5.795], [9.783, 8.716, 9.076], [1.314, 2.43, 15.79], [7.856, 2.398, 18.054], [9.594, 3.684, 17.876], [4.37, 8.846, 21.939], [0.868, 4.964, 23.419], [2.617, 1.009, 23.042], [4.171, 7.701, 17.98], [7.865, 3.602, 21.949], [6.046, 5.036, 19.399], [2.618, 6.261, 23.047], [9.608, 5.012, 21.467], [7.87, 7.409, 23.474], [9.606, -0.239, 21.456], [0.868, 7.407, 23.47], [5.812, 1.561, 18.55], [0.868, 3.598, 21.944], [8.023, 8.942, 19.854], [0.848, 9.061, 19.783], [0.728, 1.103, 19.302], [6.121, 7.731, 21.658], [9.92, 6.755, 18.385], [2.617, 5.011, 21.464], [0.83, 4.223, 19.815], [0.928, 7.831, 17.498], [7.865, 2.156, 23.471], [7.867, 8.848, 21.939], [9.614, 2.485, 21.655], [9.462, 5.05, 19.303], [9.617, 7.731, 21.655], [0.867, 8.846, 21.94], [7.862, -0.286, 23.413], [7.231, 0.014, 15.14], [8.071, 7.944, 17.961], [7.224, 2.392, 16.127], [9.613, 1.011, 23.041], [6.116, 2.485, 21.658], [2.422, -0.196, 19.302], [6.119, 5.013, 21.465], [4.71, 6.616, 16.384], [8.216, 8.193, 15.985], [0.876, 2.421, 17.62], [9.489, 1.23, 17.304], [4.369, -0.288, 23.412], [2.619, 2.482, 21.652], [0.868, 2.155, 23.464], [9.576, -0.052, 19.262], [6.115, -0.238, 21.454], [4.368, 7.406, 23.469], [7.787, 3.822, 19.777], [2.618, 7.732, 21.655], [7.569, 6.174, 18.821], [6.119, 6.26, 23.052], [4.508, 6.319, 19.401], [4.336, 2.547, 17.464], [6.116, 1.007, 23.042], [9.935, 9.254, 17.528], [4.343, 3.737, 19.77], [0.86, -0.286, 23.412], [6.276, -0.25, 19.29], [2.861, 1.336, 18.075], [2.707, 4.97, 19.36], [6.022, 8.43, 18.098], [2.3, 6.571, 18.282], [4.206, 3.712, 15.72], [7.864, 4.965, 23.429], [9.616, 6.262, 23.051], [4.364, 2.154, 23.471], [4.368, 3.598, 21.946], [2.615, -0.241, 21.459], [2.484, 3.839, 17.754], [4.368, 4.964, 23.421], [2.623, 9.06, 17.668], [6.842, 5.311, 14.834], [1.385, 7.737, 10.218], [7.654, -0.34, 17.825], [4.309, 9.391, 19.726], [3.225, 1.664, 14.146], [7.576, 3.54, 12.788], [2.011, 4.864, 15.363], [6.256, 1.776, 11.11], [10.524, 3.291, 12.442], [8.627, -0.316, 16.295], [0.947, 7.112, 15.752], [6.053, 8.278, 14.516], [9.463, 4.839, 14.118], [9.744, 7.514, 14.078], [5.978, 4.105, 17.632], [8.058, 1.192, 19.698], [5.499, 4.962, 15.979]]}, "run_times": ["melt and quench of 2 cells with the learned potential PET-MAD, 64 runs (161 atoms): 2,079 to 7,228 s each on 4 vCPUs (AMD EPYC, Intel Xeon).", "r²SCAN relaxation, 128 runs (161 atoms): 100 to 903 s each on 16 vCPUs (AMD EPYC, Intel Xeon).", "HSE06 single point, 4 runs (161 atoms): 386 to 603 s each on 16 vCPUs (AMD EPYC)."]}